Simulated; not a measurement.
{"case": "Ge in place of Si at the interface of SiO₂ on Si(111), abrupt model", "method": "The results below are calculated by density functional theory, and not measured. Each follows the name of its functional. The learned potential PET-MAD relaxed 278 starting structures. From its lowest, r²SCAN in our DFT code (PAW, 500 eV, Gaussian smearing of 0.1 eV) relaxed 19 to 0.02 eV/Å on a shifted 3×3 k-mesh, and gave the listed sites' values on 6×6. The slab has a dipole correction. Its two ends are held, at the distance that PET-MAD's relaxation or else the clean cell gave, unless r²SCAN's stress across it was over 0.3 GPa and so reset that. HSE06, also in our DFT code, ran on the whole cell at r²SCAN's structures. Its value is its difference from r²SCAN on 3×3, added to r²SCAN's. Taking that on 2×2 instead moves the energies and shifts that are given by up to 0.01 eV. For the lower density, only each region's lowest site, and any undistorted rival of a distorted one, were relaxed again by r²SCAN in a wider cell, with spin where they had it and values on 3×3. The meshes leave a change of under about 0.03 eV between the densities unresolved. A site has spin only where a moment is given. Nothing has spin–orbit coupling.", "check_against_measurements": "This method failed its check against measurements: at Si/SiO₂, r²SCAN missed six segregation energies from silicon's interior by 0.46 eV (root mean square), binding all five donors and acceptors 0.4 to 0.5 eV too weakly, and HSE06 did no better. Four energies that involve the oxide's interior put the dopant 2.5 to 4.6 eV too high there, and five potential steps missed measured changes in the band offset, mostly at unknown densities of dopant, by 1.06 eV, against 0.64 eV for guessing no change. No measurement tested the offsets themselves, which site is lowest, or any interface but SiO₂ on Si and on SiC.", "numerical_checks": "In 13 cases at insulators, r²SCAN single points in VASP came within 0.06 eV of our DFT code's for one segregation energy each and any shift, and a finer k-mesh moved those by up to 0.03 eV. A longer search found one lower site for that energy, of N by 0.18 eV, and a form of Se in Si that only a dense sheet can take.", "limits": "This is one ordered interface at 0 K, with one dopant atom in each cell. It has no steps, dislocations, vacancies, clusters or second phases, which can dominate a real sample, and nothing tests whether so much of the dopant would dissolve.", "interface": "Calculated figures here are r²SCAN's, unless another method is named. The slab has 30 Å of Si(111), at r²SCAN's lattice constant (a = 5.444 Å), under 14 Å of SiO₂. The oxide is one small network of SiO₄ tetrahedra, of about 2.4 g/cm³ on average, which stands in for the glass but repeats with the cell. The middle of its widest cage is about 2.8 Å from the nearest atom. No bond dangles, and hydrogen closes both outer faces. The cell has four Si atoms that bond both to O and to the semiconductor, with which they are counted. They lie in one plane, and each has one O neighbour. It is from 256 networks that were annealed by switching bonds under a model of springs. Of the denser ones with this bonding, the learned potential PET-MAD picked and annealed four of low energy, and r²SCAN's energies chose among those. A real interface has many local structures, and this is only one. It was relaxed in r²SCAN with its top free, and its outer atoms at both ends are held from then on. Two dozen coolings of 3 ps with PET-MAD, which began at 700 to 1900 K, reached no lower structure (by more than 0.015 eV, once r²SCAN had relaxed the nearest).", "definitions": "The segregation energy is that of the cell with Ge on the lowest site found at the interface, less that with it on the lowest found in one side's interior, both in place of Si. It is negative where the dopant prefers the interface, which reaches from about 4.3 Å under the boundary to 2.9 Å over it. The boundary is the height at which Si, below, meets SiO₂. The energies in sites count from that lowest site at the interface. Every cell is neutral and has one dopant, so in an interior too the dopants form a sheet. Its carriers can pass to the other side, 1 to 2 nm away, so that reference isn't a bulk crystal's at a set Fermi level. The shift, or potential step, is the rise that the dopant gives to the bands of SiO₂ against those of Si, from the electrostatic potential at each side's deep atoms. Ge was also tried in place of O or as an interstitial, with DFT only where the potential put that near the lowest. Sites that replace different atoms are compared at the chemical potentials that the crystals Si and SiO₂ set, which is the oxygen-poor limit, with silica or germania in the quartz form.", "dopant_density_in_1e14_per_cm2": 1.95, "segregation_energy_eV": {"from the interior of Si": {"r2SCAN": -0.09, "HSE06": -0.08}, "from the interior of SiO₂": {"r2SCAN": null, "HSE06": null}}, "potential_step_eV": {"r2SCAN": -0.03, "HSE06": -0.03}, "lowest_site_at_the_interface": {"relaxed_in": "r2SCAN", "place": "the second atomic layer of Si", "sort": "in place of Si", "height_over_the_boundary_A": -1.4, "neighbours": "4 Si at 2.38 to 2.47 Å", "replaces_atom": 7}, "partition_energy_eV": {"inside SiO₂ less inside Si": {"r2SCAN": null, "HSE06": null}}, "at_a_lower_density_in_r2SCAN": {"dopant_density_in_1e14_per_cm2": 0.49, "segregation_energy_eV": {"from the interior of Si": -0.09, "from the interior of SiO₂": null}, "potential_step_eV": -0.01, "neighbours_at_the_interface": "4 Si at 2.38 to 2.47 Å"}, "sites": [{"relaxed_in": "r2SCAN", "place": "the interior of Si", "sort": "in place of Si", "height_over_the_boundary_A": -13.4, "neighbours": "4 Si at 2.38 to 2.39 Å", "replaces_atom": 34, "counts_as_the_interface": false, "energy_eV": {"r2SCAN": 0.09, "HSE06": 0.08}}, {"relaxed_in": "r2SCAN", "place": "the sixth atomic layer of Si", "sort": "in place of Si", "height_over_the_boundary_A": -7.8, "neighbours": "4 Si at 2.39 to 2.41 Å", "replaces_atom": 22, "counts_as_the_interface": false, "energy_eV": {"r2SCAN": 0.07}}, {"relaxed_in": "r2SCAN", "place": "the third atomic layer of Si", "sort": "in place of Si", "height_over_the_boundary_A": -3.8, "neighbours": "4 Si at 2.39 to 2.46 Å", "replaces_atom": 11, "counts_as_the_interface": true, "energy_eV": {"r2SCAN": 0.04}, "potential_step_eV": {"r2SCAN": 0.0}}, {"relaxed_in": "r2SCAN", "place": "the second atomic layer of Si", "sort": "in place of Si", "height_over_the_boundary_A": -1.6, "neighbours": "4 Si at 2.37 to 2.38 Å", "replaces_atom": 8, "counts_as_the_interface": true, "energy_eV": {"r2SCAN": 0.06}, "potential_step_eV": {"r2SCAN": -0.01}}, {"relaxed_in": "r2SCAN", "place": "the second atomic layer of Si", "sort": "in place of Si", "height_over_the_boundary_A": -1.5, "neighbours": "4 Si at 2.38 to 2.41 Å", "replaces_atom": 6, "counts_as_the_interface": true, "energy_eV": {"r2SCAN": 0.03, "HSE06": 0.04}, "potential_step_eV": {"r2SCAN": -0.04, "HSE06": -0.04}}, {"relaxed_in": "r2SCAN", "place": "the second atomic layer of Si", "sort": "in place of Si", "height_over_the_boundary_A": -1.4, "neighbours": "4 Si at 2.38 to 2.47 Å", "replaces_atom": 7, "counts_as_the_interface": true, "energy_eV": {"r2SCAN": 0.0, "HSE06": 0.0}, "potential_step_eV": {"r2SCAN": -0.03, "HSE06": -0.03}}, {"relaxed_in": "r2SCAN", "place": "the first atomic layer of Si", "sort": "in place of Si", "height_over_the_boundary_A": -0.8, "neighbours": "1 O at 1.82 Å and 3 Si at 2.37 to 2.41 Å", "replaces_atom": 3, "counts_as_the_interface": true, "energy_eV": {"r2SCAN": 0.8}, "potential_step_eV": {"r2SCAN": 0.27}}, {"relaxed_in": "r2SCAN", "place": "the interior of SiO₂", "sort": "in place of Si", "height_over_the_boundary_A": 6.7, "neighbours": "4 O at 1.72 to 1.74 Å", "replaces_atom": 99, "counts_as_the_interface": false, "energy_eV": {"r2SCAN": 3.98}}, {"relaxed_in": "r2SCAN", "place": "the interior of SiO₂", "sort": "in place of Si", "height_over_the_boundary_A": 6.9, "neighbours": "4 O at 1.72 to 1.75 Å", "replaces_atom": 86, "counts_as_the_interface": false, "energy_eV": {"r2SCAN": 3.95, "HSE06": 3.86}}, {"relaxed_in": "r2SCAN", "place": "the interior of SiO₂", "sort": "in place of O", "height_over_the_boundary_A": 8.9, "neighbours": "2 Si at 2.38 to 2.39 Å", "replaces_atom": 108, "moved_off_that_site_A": 1.3, "counts_as_the_interface": false, "energy_eV": {"r2SCAN": 3.13}, "raises_the_upper_ends_levels_against_the_lowers_by_eV": {"r2SCAN": -0.15}}], "change_in_an_electrons_potential_energy": {"about": "In r²SCAN, with the dopant on that lowest site: the median over the other atoms in slices of 4 Å, against the deep atoms of Si.", "height_over_the_boundary_A": [-29, -26, -22, -18, -14, -11, -6, -2, 2, 6, 10, 13], "eV": [0.0, 0.0, 0.0, 0.0, 0.0, 0.0, 0.0, -0.01, -0.03, -0.03, -0.03, -0.03]}, "why_null": ["For r²SCAN's segregation energy from SiO₂, HSE06's segregation energy from SiO₂, r²SCAN's partition energy, HSE06's partition energy and the lower density's energy from SiO₂: such values for the interior of SiO₂ missed measurements by 2.5 eV or more, so the calculated energies in the oxide are given only in sites."], "structures": {"about": "Cartesian positions in Å, both relaxed in r²SCAN. The doped one has the lowest site at the interface, and began from PET-MAD's relaxed structure. Atoms count from 1.", "cell": [[7.6995, 0.0, 0.0], [-3.8497, 6.668, 0.0], [0.0, 0.0, 59.3645]], "boundary_z": 37.83, "held_atoms": [73, 74, 75, 76, 77, 78, 79, 80, 81, 82, 83, 84, 85, 87, 95, 97, 102, 103, 104, 105, 106, 133, 135, 136, 137], "clean": ["Si -0.003 0.026 36.989", "Si 1.909 3.301 36.971", "Si -1.857 3.451 37.050", "Si -0.095 6.568 37.022", "Si 0.038 4.425 36.076", "Si 3.847 4.451 36.265", "Si 5.708 1.147 36.424", "Si 1.915 1.099 36.168", "Si 0.008 4.441 33.764", "Si 3.843 4.448 33.896", "Si 5.740 1.131 33.997", "Si 1.921 1.112 33.829", "Si 3.852 2.231 33.096", "Si 1.938 5.596 33.103", "Si -1.942 5.554 33.063", "Si -0.036 2.196 33.088", "Si 3.852 2.227 30.738", "Si 1.931 5.580 30.741", "Si -1.939 5.557 30.711", "Si -0.023 2.209 30.729", "Si 7.694 0.002 29.917", "Si 1.913 3.341 29.978", "Si 5.767 3.334 29.932", "Si 3.845 0.005 29.950", "Si 7.693 0.003 27.568", "Si 1.916 3.339 27.609", "Si 5.768 3.335 27.578", "Si 3.845 0.004 27.591", "Si -0.004 4.449 26.805", "Si 3.838 4.444 26.799", "Si 5.766 1.114 26.792", "Si 1.921 1.120 26.804", "Si -0.004 4.448 24.446", "Si 3.841 4.445 24.442", "Si 5.767 1.114 24.437", "Si 1.921 1.117 24.445", "Si 3.843 2.225 23.651", "Si 1.918 5.559 23.653", "Si -1.931 5.560 23.663", "Si -0.005 2.226 23.657", "Si 3.845 2.225 21.294", "Si 1.920 5.558 21.296", "Si -1.930 5.559 21.303", "Si -0.004 2.225 21.299", "Si -0.004 0.002 20.513", "Si 1.919 3.336 20.510", "Si -1.929 3.337 20.513", "Si 3.844 0.002 20.512", "Si -0.003 0.002 18.155", "Si 1.921 3.336 18.153", "Si -1.928 3.336 18.155", "Si 3.845 0.001 18.154", "Si -0.004 4.447 17.367", "Si 3.846 4.447 17.368", "Si 5.771 1.113 17.369", "Si 1.921 1.113 17.367", "Si -0.003 4.447 15.009", "Si 3.847 4.447 15.010", "Si 5.772 1.113 15.011", "Si 1.922 1.113 15.010", "Si 3.847 2.224 14.224", "Si 1.922 5.558 14.224", "Si -1.928 5.558 14.223", "Si -0.003 2.224 14.224", "Si 3.848 2.223 11.867", "Si 1.923 5.558 11.867", "Si -1.927 5.557 11.866", "Si -0.002 2.223 11.867", "Si 7.698 0.001 11.080", "Si 1.923 3.335 11.080", "Si 5.773 3.335 11.080", "Si 3.848 0.001 11.080", "Si 0.000 0.000 8.728", "Si 1.925 3.334 8.728", "Si -1.925 3.334 8.728", "Si 3.850 0.000 8.728", "Si 0.000 4.445 7.942", "Si 3.850 4.445 7.942", "Si 5.775 1.111 7.942", "Si 1.925 1.111 7.942", "H 0.000 4.445 6.457", "H 3.850 4.445 6.457", "H 5.775 1.111 6.457", "H 1.925 1.111 6.457", "Si 2.287 1.168 51.659", "Si 2.491 3.436 44.731", "Si 1.581 5.508 50.801", "Si 3.311 1.171 46.487", "Si -0.495 3.458 43.922", "Si 3.984 6.159 40.111", "Si -1.504 6.296 43.937", "Si 6.313 1.844 46.240", "Si -1.431 3.344 48.886", "Si 3.271 2.044 42.216", "Si -0.104 3.111 51.699", "Si 1.782 3.826 40.104", "Si 3.868 3.603 50.452", "Si -0.815 6.386 49.168", "Si 3.232 6.323 44.504", "Si -0.975 5.029 39.561", "Si 6.200 1.301 42.102", "H -1.187 3.105 52.683", "H 4.755 4.374 51.335", "H 2.774 0.407 52.812", "H 2.295 6.449 51.670", "O 2.065 0.166 50.391", "O 0.715 6.342 49.714", "O -0.356 0.714 45.705", "O -2.202 5.630 40.468", "O 1.002 3.012 44.299", "O 2.234 2.674 41.144", "O 4.702 1.626 41.550", "O -0.373 6.230 38.627", "O 2.866 2.672 46.100", "O 1.775 3.212 38.610", "O 2.524 5.002 45.069", "O -0.909 2.472 47.642", "O 3.476 3.057 43.483", "O 0.186 0.079 38.617", "O 0.293 4.436 40.406", "O 2.616 4.533 50.013", "O 2.847 0.781 47.976", "O -1.190 4.918 48.621", "O -3.062 5.897 43.852", "O -1.621 3.825 38.657", "O -0.893 2.714 42.561", "O -0.567 5.029 43.649", "O 2.921 4.956 40.202", "O 2.675 0.153 45.421", "O 4.912 1.086 46.415", "O 6.100 0.307 43.385", "O -1.481 3.035 45.142", "O 0.621 4.569 51.729", "O 2.603 0.710 42.792", "O 3.382 2.294 51.261", "O 0.907 1.902 52.067", "O -0.637 2.844 50.195", "O 4.677 3.134 49.123", "O 7.243 0.670 41.044"], "doped": ["Si 0.024 0.016 36.992", "Si 1.912 3.306 36.970", "Si -1.854 3.476 37.052", "Si -0.113 6.562 37.025", "Si 0.042 4.429 36.074", "Si 3.850 4.453 36.257", "Ge 5.712 1.149 36.432", "Si 1.918 1.105 36.160", "Si 0.011 4.444 33.759", "Si 3.847 4.450 33.887", "Si 5.746 1.133 33.966", "Si 1.925 1.114 33.821", "Si 3.855 2.234 33.082", "Si 1.941 5.595 33.089", "Si -1.938 5.557 33.055", "Si -0.029 2.200 33.074", "Si 3.853 2.230 30.725", "Si 1.934 5.578 30.727", "Si -1.935 5.559 30.702", "Si -0.017 2.213 30.716", "Si 7.697 0.004 29.907", "Si 1.917 3.343 29.960", "Si 5.770 3.336 29.921", "Si 3.848 0.007 29.939", "Si 7.696 0.004 27.557", "Si 1.920 3.340 27.593", "Si 5.771 3.337 27.567", "Si 3.847 0.005 27.579", "Si -0.002 4.450 26.792", "Si 3.842 4.446 26.787", "Si 5.769 1.115 26.782", "Si 1.924 1.120 26.792", "Si -0.002 4.449 24.433", "Si 3.844 4.447 24.429", "Si 5.770 1.115 24.426", "Si 1.924 1.118 24.433", "Si 3.846 2.226 23.639", "Si 1.921 5.560 23.642", "Si -1.929 5.561 23.650", "Si -0.003 2.227 23.645", "Si 3.847 2.226 21.283", "Si 1.922 5.559 21.285", "Si -1.928 5.560 21.290", "Si -0.002 2.226 21.287", "Si -0.003 0.003 20.501", "Si 1.921 3.337 20.498", "Si -1.927 3.338 20.501", "Si 3.846 0.002 20.499", "Si -0.002 0.002 18.143", "Si 1.922 3.336 18.141", "Si -1.927 3.337 18.143", "Si 3.847 0.002 18.142", "Si -0.003 4.448 17.355", "Si 3.847 4.448 17.356", "Si 5.772 1.114 17.357", "Si 1.922 1.114 17.355", "Si -0.002 4.447 14.997", "Si 3.848 4.447 14.998", "Si 5.773 1.113 14.999", "Si 1.923 1.113 14.998", "Si 3.848 2.224 14.212", "Si 1.923 5.559 14.212", "Si -1.927 5.558 14.211", "Si -0.002 2.224 14.212", "Si 3.849 2.224 11.855", "Si 1.924 5.558 11.855", "Si -1.926 5.558 11.854", "Si -0.001 2.224 11.855", "Si 7.698 0.001 11.068", "Si 1.924 3.335 11.068", "Si 5.773 3.335 11.068", "Si 3.848 0.001 11.068", "Si 0.000 0.000 8.716", "Si 1.925 3.334 8.716", "Si -1.925 3.334 8.716", "Si 3.850 0.000 8.716", "Si 0.000 4.445 7.930", "Si 3.850 4.445 7.930", "Si 5.775 1.111 7.930", "Si 1.925 1.111 7.930", "H 0.000 4.445 6.445", "H 3.850 4.445 6.445", "H 5.775 1.111 6.445", "H 1.925 1.111 6.445", "Si 2.287 1.168 51.659", "Si 2.495 3.437 44.728", "Si 1.581 5.508 50.801", "Si 3.313 1.173 46.486", "Si -0.491 3.461 43.920", "Si 3.993 6.159 40.117", "Si -1.500 6.298 43.936", "Si 6.316 1.846 46.238", "Si -1.430 3.345 48.886", "Si 3.276 2.046 42.214", "Si -0.104 3.111 51.699", "Si 1.788 3.829 40.102", "Si 3.868 3.603 50.452", "Si -0.814 6.387 49.167", "Si 3.236 6.325 44.501", "Si -0.974 5.033 39.570", "Si 6.205 1.304 42.099", "H -1.187 3.105 52.683", "H 4.755 4.374 51.335", "H 2.774 0.407 52.812", "H 2.295 6.449 51.670", "O 2.065 0.166 50.391", "O 0.715 6.343 49.714", "O -0.354 0.715 45.703", "O -2.196 5.628 40.486", "O 1.006 3.013 44.295", "O 2.239 2.676 41.142", "O 4.706 1.627 41.547", "O -0.382 6.237 38.633", "O 2.868 2.673 46.098", "O 1.782 3.217 38.608", "O 2.527 5.004 45.066", "O -0.908 2.472 47.642", "O 3.481 3.059 43.481", "O 0.216 0.068 38.619", "O 0.299 4.438 40.406", "O 2.615 4.533 50.013", "O 2.849 0.782 47.975", "O -1.189 4.918 48.621", "O -3.058 5.898 43.850", "O -1.625 3.837 38.661", "O -0.891 2.717 42.559", "O -0.563 5.032 43.648", "O 2.926 4.960 40.203", "O 2.677 0.154 45.420", "O 4.914 1.089 46.412", "O 6.105 0.310 43.381", "O -1.476 3.038 45.141", "O 0.621 4.569 51.729", "O 2.607 0.713 42.792", "O 3.382 2.294 51.261", "O 0.907 1.902 52.067", "O -0.637 2.844 50.195", "O 4.678 3.134 49.123", "O 7.247 0.675 41.039"]}, "run_times": ["r²SCAN relaxation in our DFT code, 23 runs (139 to 140 atoms): 63 to 338 s each on 16 vCPUs (AMD EPYC, Intel Xeon).", "search of the dopant's sites with the learned potential PET-MAD (139 atoms): 642 s on 16 vCPUs (AMD EPYC).", "r²SCAN single point in our DFT code, 23 runs (2 to 139 atoms): 4 to 273 s each on 16 vCPUs (AMD EPYC, Intel Xeon).", "HSE06 single point in our DFT code, 10 runs (139 atoms): 69 to 176 s each on 16 vCPUs (AMD EPYC).", "r²SCAN relaxation in our DFT code, 4 runs (556 atoms): 221 to 559 s each on 32 vCPUs (AMD EPYC).", "r²SCAN single point in our DFT code, 4 runs (556 atoms): 184 to 586 s each on 32 vCPUs (AMD EPYC).", "r²SCAN band edges of a bulk crystal in our DFT code, 2 runs (2 atoms): 4 to 5 s each on 16 vCPUs (AMD EPYC).", "HSE06 band edges of a bulk crystal in our DFT code (2 atoms): 6 s on 16 vCPUs (AMD EPYC)."]}